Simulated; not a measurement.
{"formula": "LaNi2Ge", "space_group": "P6_3/mmc", "property": "electric field gradients and quadrupole couplings", "method": {"name": "r²SCAN", "program": "our DFT code", "known_error": "In our tests on 74 crystals, 83 quadrupole couplings of various elements lay typically 10% from the measured ones, and within 25% four times in five, though small ones can be far off."}, "notes": ["The gradients are for atoms at rest. Vzz is the tensor's principal value of largest size. A coupling is the size of eQVzz/h, for the isotope's tabulated quadrupole moment Q (Stone, IAEA, INDC(NDS)-0833, 2021).", "The gradient at Ni is less sure than the known error says. In our repeats of gradients over 0.3 × 10²¹ V/m² that passed our other checks, our DFT code's and VASP's sizes differed by over a quarter at 17 of 48 sites of Ni and 12 of 44 of Ir, against 4% of all others."], "caution": "Some of these results are doubtful; see the notes after them.", "values": {"sites": {"La": {"Vzz_1e21_V_per_m2": -13.7, "asymmetry": 0.0, "Vzz_axis": "along c (towards a neighbouring Ni)", "isotope": "139La", "quadrupole_coupling_size_MHz": 68.2, "highest_NQR_line_MHz": 14.6}, "Ni": {"Vzz_1e21_V_per_m2": 4.55, "asymmetry": 0.0, "isotope": "61Ni", "quadrupole_coupling_size_MHz": 17.8, "highest_NQR_line_MHz": 8.91}, "Ge": {"Vzz_1e21_V_per_m2": 7.24, "asymmetry": 0.0, "isotope": "73Ge", "quadrupole_coupling_size_MHz": 34.3, "highest_NQR_line_MHz": 5.71}}}, "structure": {"cell": {"a": 4.111, "c": 9.868}, "sites": [["La", "2c", "1/3", "2/3", 0.25], ["Ni", "4f", "1/3", "2/3", 0.5448], ["Ge", "2a", 0, 0, 0]], "relaxed_in": "r²SCAN", "starting_structure": "a calculated one from the Alexandria database"}, "ground_state": {"method": "r²SCAN", "program": "our DFT code", "energy_above_hull_meV_per_atom": 34, "magnetic_order": "none"}, "notes_on_the_results": {"notes": ["At Ni and Ge, a coarser mesh of k-points may change the gradient by up to a quarter, or by 0.04 × 10²¹ V/m² where it is small.", "The remaining notes are on the crystal's structure and ground state.", "Another structure of this formula, one built by analogy with a form of LaNi₂Si, in space group R-3m, lies 7 meV per atom below the crystal."]}, "run_times": {"this_property": ["Our DFT code, r²SCAN single point with electric field gradients (8 atoms, 3,600 k-points): 11 s on 16 vCPUs (AMD EPYC).", "Our DFT code, r²SCAN single point with electric field gradients (8 atoms, 1,792 k-points): 19 s on 4 vCPUs (AMD EPYC).", "Together these used 4.2 vCPU-minutes."]}}